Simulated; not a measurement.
{"formula": "TbPtAl", "space_group": "Pnma", "property": "surface energy and work function", "of": {"face": "(1 0 0)", "termination": "Tb, with Al at 0.79 Å beneath it as cut"}, "method": {"name": "r²SCAN on a slab", "program": "our DFT code", "known_error": "In our r²SCAN tests, work functions were 0.2 eV too low on average and up to 0.7 (37 faces of 16 crystals), and five elements' mean surface energies within 21% of measurement; compounds' are untested."}, "notes": ["The surface stress is rough: in our test on one face of a metal, it went from 0.8 to 1.9 N/m with the mesh and the thickness.", "The cut breaks 17.6 Tb–Al (3.19 to 3.27 Å), 11.7 Tb–Pt (3.09 Å), 11.7 Tb–Tb (3.59 to 3.62 Å), 5.9 Al–Al (3.13 Å) and 5.9 Pt–Al (2.59 Å) bonds per nm², for the two new faces together.", "The slab is bare and stoichiometric. A learned potential (PET-OMat) chose its cut and starting positions, from which r²SCAN relaxed it. A reconstruction may have been missed, and no other thickness was tried.", "The values leave out spin–orbit coupling.", "The remaining notes are on the crystal's structure and ground state.", "Tb is calculated as trivalent, with its 4f electrons held in the core, so their moment and levels are left out. Its PAW file is pslibrary's, regenerated with an added f projector that was set by agreement with VASP.", "The ground state's values with spin–orbit coupling are our DFT code's without it, plus the changes that VASP finds in r²SCAN, since our DFT code can't add it with our PAW files that hold 4f electrons in the core."], "caution": "The crystal's structure or ground state is in some doubt; see the notes after the results.", "values": {"surface_energy_J_per_m2": 1.46, "work_function_eV": 2.78, "tensile_surface_stress_averaged_over_directions_N_per_m": 1.5, "outer_atoms_move_out_from_slab_middle_A": {"Tb": -0.2}}, "structure": {"cell": {"a": 6.913, "b": 4.421, "c": 7.718}, "sites": [["Tb", "4c", 0.03, 0.25, 0.181], ["Pt", "4c", 0.274, 0.25, 0.8836], ["Al", "4c", 0.1435, 0.25, 0.5643]], "relaxed_in": "r²SCAN", "starting_structure": "a calculated one from the Materials Project", "slab": {"atoms": 24, "thickness_A": 13.8, "surface_cell": {"a": 4.42, "b": 7.72, "gamma": 90.0}}}, "ground_state": {"method": "r²SCAN", "program": "our DFT code", "energy_above_hull_meV_per_atom": 0, "magnetic_order_without_4f_moments": "none"}, "notes_on_the_results": {"notes": ["The remaining notes are on the crystal's structure and ground state.", "Learned potentials relaxed some other structures of this formula and put them higher, and DFT didn't calculate them, so one may still be lower."]}, "run_times": {"this_property": ["The learned potential PET-OMat, first guess at the structure, which DFT may not use (12 atoms): 13 s on 4 vCPUs (AMD EPYC).", "The learned potential PET-OMat, screening and relaxations of candidate slabs, 3 runs (at most 112 atoms): from 36 s (1 face) to 3.4 min (13 faces) on 16 vCPUs (AMD EPYC), summing to 4.6 min.", "Our DFT code, r²SCAN relaxation in a fixed cell, 3 runs (24 atoms, cell with vacuum, 5 steps): from 38 s (54 k-points) to 48 s (36 k-points) on 16 vCPUs (Intel Xeon), summing to 2.1 min.", "Our DFT code, r²SCAN single point, 6 runs: from 11 s (12 atoms, 936 k-points) to 77 s (24 atoms, 104 k-points, cell with vacuum) on 16 vCPUs, summing to 3.4 min.", "Together these used 2.7 vCPU-hours.", "These runs were for 3 cuts of its faces together."]}}